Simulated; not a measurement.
{"fragment": "Mo(CH2CCH2)Cp(CO)2", "formula": "MoC10H9O2", "abbreviations": {"Cp": "cyclopentadienyl, C5H5"}, "face": "Mo(111)", "about": "Part of a network of reactions for the thermal atomic layer deposition of Mo on itself. The slab was cut from the crystal at rev-vdW-DF2's lattice (a = 3.149 Å), and is 9.7 Å thick, with its lowest 50% of atoms held. In rev-vdW-DF2 its surface energy is 8% above that of the lowest face that was tried, (110). In rev-vdW-DF2's tests of this slab with Cl, CO and an adatom, a finer k-mesh than the energies' moved an energy of adsorption by up to 0.03 eV (1.5%), a wider cell (where the site was the same) by 0.010 eV (0.6%), and more held layers by 0.06 eV (3.7%), where the percentages are of those energies' mean size.", "method": "Plane-wave PAW DFT. rev-vdW-DF2 made the structures and vibrations, from starts that learned potentials proposed, and r²SCAN+rVV10, optB88-vdW and RPBE are single points on those structures. optB88-vdW is close kin to rev-vdW-DF2, so their agreement shows little, and RPBE has no dispersion, so it binds large fragments too weakly. A star marks what is adsorbed. Each fragment is alone in its cell on a clean face, where a film that grows is crowded and rough. Energies are electronic, with no zero-point energy unless they say so. The slab is Mo108, with its lowest 54 atoms held, in a cell of 1.55 nm² by 27.5 Å, with a dipole correction. Its k-mesh is 2×2 shifted for structures and 2×2 shifted for energies, which are extrapolated from a Gaussian smearing of 0.2 eV. Each energy had a search for lower electronic states. rev-vdW-DF2's also tested for a magnet, and the other methods have spin only where it found one. Free molecules and solids were relaxed in rev-vdW-DF2 too, in cells and meshes of their own, and each method has one cutoff for them and the slab. Atoms count as bonded within 1.22 times the sum of their covalent radii plus 0.1 Å, and hollows of different stacking aren't told apart. Wavenumbers are with the slab held still, so by the reduced mass the stretch of a bond to one of its atoms is too low, by up to about half where that atom is much the lighter.", "search": "The learned potential PET-MAD relaxed 112 starts, which were made by docking it at random sites. It then tried 96 changes to the lowest. Another learned potential relaxed 144 more starts. DFT relaxed 4 of the proposed structures.", "known_errors": ["Against 9 binding energies of H, O and small molecules on Ru, Rh and Ir, derived from measurements, the mean absolute error was 0.33 eV (29% of the mean size) in rev-vdW-DF2, 0.49 (43%) in r²SCAN+rVV10, 0.33 (29%) in optB88-vdW and 0.29 (25%) in RPBE. In rev-vdW-DF2, all of them were too strong. RPBE's error is mostly that of NH₃ and two alkanes, which it binds too weakly or not at all. In rev-vdW-DF2, 7 differences between them of over 0.2 eV (0.61 on average) were 25% off, and 100% had the right sign. So rev-vdW-DF2 missed our pass mark (0.2 eV and 25%, with differences under 50% off and 85% right in sign). Trends between faces are barely tested. No measured case had a halogen, a precursor or a large ligand, or was on Mo or a compound.", "In all 26 whole reactions that were checked against tabulated enthalpies (of metal halides, carbonyls and RuO₄), all four methods put the way from the gaseous precursor to the film too far uphill, by a mean 1.6 to 1.9 eV a molecule (47% to 57% of the mean size). Their spread doesn't show this error, and how it's shared among the steps is unknown.", "A random 75 early fragments were searched again, about three times as hard and from another seed. In rev-vdW-DF2 that found a state over 0.1 eV lower (3% of a mean formation energy) in 6 of them, by at most 0.8 eV. The larger ones among them had had about 50 to 65 starts on PET-MAD, where later ones have 112."], "first_starts_that_became_something_else_on_PET-MAD": {"Mo(CH2CCH2)Cp(CO)* + CO*": 9, "Mo(cyclo[CCHCHCHCH])(CH2CCH2)(CO)2* + H*": 3, "Mo(cyclo[CH(CO)CHCHCHCH])(CH2CCH2)(CO)*": 2, "Mo(CH2CCH2)(CO)2* + (Cp)*": 2, "others": 6}, "formation_energy_eV": {"reaction": "Mo(solid) + 10 CH4(g) + 2 H2O(g) → Mo(CH2CCH2)Cp(CO)2* + 17.5 H2(g)", "rev-vdW-DF2": 7.69, "r²SCAN+rVV10": 8.79, "optB88-vdW": 7.63, "RPBE": 11.6, "range": "3.97 eV, 44% of their mean size (1.16 eV without RPBE)", "signs": "agree"}, "in_rev-vdW-DF2": {"bonded": "Mo to 4 Mo; C to 1 Mo (×2); C to 2 Mo; H to 1 Mo; C to 3 Mo; O to 1 Mo; C to 4 Mo; O to 2 Mo", "bonds_to_the_slab_Å": {"Mo1–Mo(s)": [2.82, 2.9, 2.98, 3.4], "C2–Mo(s)": [2.29], "C5–Mo(s)": [2.29], "C6–Mo(s)": [2.26, 2.56], "H7–Mo(s)": [2.17], "C19–Mo(s)": [2.12, 2.48, 2.5], "O20–Mo(s)": [2.07], "C21–Mo(s)": [2.2, 2.24, 2.27, 2.48], "O22–Mo(s)": [2.14, 2.16]}, "own_bonds_Å": {"Mo1–C5": 2.18, "C2–C5": 1.42, "C5–C6": 1.49, "Mo1–C9": 2.34, "Mo1–C11": 2.36, "C9–C11": 1.42, "Mo1–C13": 2.36, "C11–C13": 1.42, "Mo1–C15": 2.36, "C13–C15": 1.44, "Mo1–C17": 2.34, "C9–C17": 1.43, "C15–C17": 1.42, "Mo1–C19": 2.04, "C19–O20": 1.3, "Mo1–C21": 2.12, "C21–O22": 1.39}, "bader_charge_e": -2.66, "bader_charges_e": {"Mo1": 1.21, "C2": -0.23, "C5": -0.41, "C6": -0.34, "C9": -0.12, "C11": -0.1, "C13": -0.12, "C15": -0.15, "C17": -0.11, "C19": -0.02, "O20": -1.12, "C21": -0.38, "O22": -1.05}, "work_function_eV": {"clean": 4.27, "with_it": 3.94}, "d_band_centre_of_the_bonded_atoms_when_clean_eV": -0.16, "largest_move_of_a_slab_atom_Å": 0.23, "wavenumbers_cm-1": "52 57 81 108 143 149 159 177 253 273 285 320 322 326 332 357 367 380 391 397 414 450 455 489 526 573 591 591 596 611 796 798 812 816 822 824 887 889 895 935 953 987 1000 1005 1039 1053 1101 1109 1191 1241 1249 1344 1353 1360 1408 1417 1419 2696 2809 2952 3035 3086 3140 3148 3154 3165", "poses_and_their_eV_above_it_on_the_structures_mesh": [["Mo to 4 Mo; C to 1 Mo (×2); C to 2 Mo; H to 1 Mo; C to 3 Mo; O to 1 Mo; C to 4 Mo; O to 2 Mo", 0.0], ["Mo to 3 Mo; C to 1 Mo (×2); C to 2 Mo (×2); O to 1 Mo; C to 4 Mo; O to 2 Mo", 0.45], ["Mo to 3 Mo; C to 1 Mo (×2); C to 2 Mo (×2); C to 4 Mo; O to 1 Mo (×2)", 0.58]], "structure_Å": "Mo1 0.00 0.00 1.84; C2 3.03 -0.56 2.14; H3 3.97 -1.12 2.20; H4 3.02 0.38 2.70; C5 1.81 -1.21 1.82; C6 1.82 -2.68 1.57; H7 0.92 -3.20 1.98; H8 2.67 -3.20 2.06; C9 0.11 0.94 3.98; H10 0.90 1.64 4.21; C11 0.15 -0.47 4.15; H12 0.98 -1.05 4.54; C13 -1.08 -1.01 3.68; H14 -1.35 -2.06 3.65; C15 -1.90 0.08 3.23; H16 -2.93 0.00 2.89; C17 -1.16 1.28 3.42; H18 -1.49 2.29 3.17; C19 0.61 1.85 1.25; O20 0.75 3.02 1.82; C21 -0.97 -1.48 0.68; O22 -1.46 -2.64 1.25; Mo(s) -0.04 -1.12 -1.36; Mo(s) -0.06 1.49 -0.73; Mo(s) 2.25 0.31 0.16; Mo(s) -2.30 0.22 0.08; Mo(s) 2.22 -2.40 -0.64; Mo(s) 0.00 -3.68 0.07; Mo(s) 0.07 4.00 0.13; Mo(s) -2.39 -2.47 -0.68"}, "run_times": ["a search for a fragment's poses with the learned potential PET-MAD (130 atoms): 1,783 s on 16 vCPUs (Intel Xeon).", "relaxations with a learned potential, and not DFT (130 atoms): 44 s on one shared H100.", "rev-vdW-DF2 relaxation of a slab, 5 runs (108 to 130 atoms): 110 to 1,121 s each on 16 vCPUs (AMD EPYC, Intel Xeon).", "rev-vdW-DF2 single point on a slab, with a search for lower electronic states, 3 runs (108 to 130 atoms): 54 to 1,303 s each on 16 vCPUs (AMD EPYC, Intel Xeon).", "r²SCAN+rVV10 single point on a slab, with a search for lower electronic states, 2 runs (108 to 130 atoms): 281 to 330 s each on 16 vCPUs (AMD EPYC, Intel Xeon).", "optB88-vdW single point on a slab, with a search for lower electronic states, 2 runs (108 to 130 atoms): 64 to 114 s each on 16 vCPUs (AMD EPYC).", "RPBE single point on a slab, with a search for lower electronic states, 2 runs (108 to 130 atoms): 66 to 70 s each on 16 vCPUs (AMD EPYC).", "rev-vdW-DF2 force constants of an adsorbate by finite differences in the DFT code, 4 runs (130 atoms): 1,108 to 3,414 s each on 16 vCPUs (AMD EPYC, Intel Xeon)."]}